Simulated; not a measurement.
{"formula": "La2AuZnGe2", "space_group": "Pmm2", "property": "magnetic moments under pressure", "method": {"name": "r²SCAN, from cells of slightly less and more volume with the shape and atoms relaxed, at 0 K", "program": "dft", "known_error": "In our tests of r²SCAN on three strongly magnetic metals, the net moment's fall with pressure was within 12% of the measured one in two of them, but three times too small in YFe₂, and in 29 crystals whose d ln m/d ln V was 1 or more, another meta-GGA found no magnetic order in half, and typically differed by a factor of two in the rest."}, "notes": ["The values leave out spin–orbit coupling."], "caution": "The crystal's structure or ground state is in some doubt; see the notes after the results.", "values": {"log_moment_slope_with_log_volume": 1.56, "hydrostatic_bulk_modulus_GPa": 79.8}, "structure": {"cell": {"a": 4.333, "b": 4.35, "c": 7.554}, "sites": [["La", "1a", 0, 0, 0], ["La", "1b", 0, 0.5, 0.4914], ["Au", "1c", 0.5, 0, 0.3329], ["Zn", "1d", 0.5, 0.5, 0.8289], ["Ge", "1c", 0.5, 0, 0.6722], ["Ge", "1d", 0.5, 0.5, 0.1537]], "relaxed_in": "r²SCAN", "starting_structure": "a calculated one, made by putting other elements into a structure from the Materials Project or the Crystallography Open Database and relaxing it with the learned potential PET-OMat"}, "ground_state": {"method": "r²SCAN", "program": "dft", "energy_above_hull_meV_per_atom": 25, "magnetic_order": "ferromagnetic", "kind_of_order_is_decided_in_this_method": false}, "notes_on_the_results": {"notes": ["With 2% less and more volume (steps of 0.02 in ln V), and the shape and atoms relaxed, in the same magnetic order, the pressure changes by +1.66 and −1.53 GPa, which is a bulk modulus of 79.8 GPa. Each 1% of volume changes a by 0.49%, b by 0.26% and c by 0.25%.", "The integral of the spin density's size, which is 0.05 μB per atom, changes by −3.28% when squeezed and by +2.98% when stretched, so d ln m/d ln V is 1.56. The net moment changes by −0.008 and +0.007 μB per formula unit.", "The remaining notes are on the crystal's structure and ground state.", "The magnetic order is undecided, since the lowest states are too close to rank with confidence. DFT often gives a metal weak moments that the real one lacks, so this one's may not be real."]}, "run_times": {"this_property": ["r²SCAN relaxation in a fixed cell, 6 runs (6 atoms, 630 k-points, spin-polarised): from 29 s (1 step) to 60 s (4 steps) on 16 vCPUs (AMD EPYC), summing to 4.6 min."]}}